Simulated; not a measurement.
{"formula": "Rb3Np2PuSe6", "space_group": "C2/m", "property": "band gap", "method": {"name": "HSE06, without phonons or spin–orbit coupling", "program": "dft", "known_error": "We have no test on such magnets, and in our tests on four magnetic dioxides of actinides HSE06 missed the measured gap by 0.3 eV on average."}, "notes": ["The least direct gap is taken within one spin.", "HSE06 with spin–orbit coupling isn't set up here for magnets.", "Spin–orbit coupling, which is left out, splits a partly filled f shell, and may change this gap markedly.", "Coordinates of k are in the reciprocal axes of the conventional cell.", "The remaining notes are on the crystal's structure and ground state.", "A partly filled 5f shell has several states in r²SCAN, and a calculation can end in one that is up to 0.1 eV per atom above the lowest, with another gap and another ranking of the magnetic orders.", "The ground state's moments on neptunium and plutonium are the spins alone, without the orbital moments that spin–orbit coupling brings. The real moments on neptunium and plutonium, and their order, may be quite different, or they may vanish.", "r²SCAN puts the filled 5f levels of neptunium and plutonium too high and the empty ones too low, so the real gap may be much wider than r²SCAN's.", "r²SCAN+rVV10 can choose the wrong magnetic order, or give one to a crystal that really has none."], "caution": "Some of these results are doubtful; see the notes after them.", "values": {"band_gap_eV": 1.7, "gap_type": "indirect", "valence_top_at": "Γ", "conduction_bottom_at": "zone-boundary point k = (0.5, 0.5, −0.5)", "least_direct_gap_eV": 1.79, "least_direct_gap_at": "zone-boundary point k = (0, 1, 0)", "band_gap_with_spin_orbit_eV": null}, "structure": {"cell": {"a": 7.487, "b": 12.996, "c": 8.263, "beta": 107.54}, "sites": [["Rb", "2a", 0, 0, 0], ["Rb", "4g", 0, 0.3334, 0], ["Np", "4h", 0, 0.1669, 0.5], ["Pu", "2d", 0, 0.5, 0.5], ["Se", "4i", 0.2357, 0, 0.7014], ["Se", "8j", 0.233, 0.3331, 0.7007]], "relaxed_in": "r²SCAN+rVV10", "starting_structure": "a calculated one from the Alexandria database"}, "ground_state": {"method": "r²SCAN+rVV10", "program": "dft", "energy_above_hull_meV_per_atom": 0, "band_gap_eV": 0.61, "magnetic_order": "ferromagnetic"}, "notes_on_the_results": {"notes": ["Both edges belong to the majority spin.", "HSE06's state is the lower of two that were found with the d or f orbitals filled differently, by 1 meV per atom."]}, "run_times": {"this_property": ["HSE06 single point with band energies, 2 runs (12 atoms, 3×3×3 k-mesh, bands at 7 k-points, spin-polarised): 18 to 46 min each on 16 vCPUs (AMD EPYC).", "PBEsol+U single point, 2 runs (12 atoms, 8 k-points, spin-polarised): 32 s to 4.1 min each on 4 vCPUs (Intel Xeon).", "PBEsol+U search for the lowest filling of the orbitals (12 atoms, 8 k-points, spin-polarised, light settings): 8.4 min on 4 vCPUs (Intel Xeon).", "Together these used 18 vCPU-hours."]}}